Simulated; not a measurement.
{"formula": "NaPa2WO8", "space_group": "Cmmm", "property": "magnetic ground state among collinear orders", "method": {"name": "r²SCAN", "program": "dft", "known_error": "On insulators without a U in our tests, it told rightly whether a magnet has a net moment or is an antiferromagnet in 124 of 135, missed measured ordered moments by 0.4 μB on average, and gave an order to 9 of 22 that really have none. Its competing phases and elements may have used any of our builds. Put on one zero, their energies agreed within 0.13 meV per atom in nine of ten, but about one magnetic run in fifty ended in another state."}, "notes": ["The moments are spins alone, and a site's is that within a sphere whose radius is about 0.4 of its atom's shortest bond. That holds only a third to three quarters of a 4d or 5d ion's spin.", "The values with spin–orbit coupling rest on a further run, with no atom moved and the spins started along c. All the others leave it out.", "Few compounds of Pa have been made, so a missing competing phase is likelier than usual.", "The magnetic orders were compared without spin–orbit coupling, which is strong on W, and can change which is lowest."], "caution": "Some of these results are doubtful; see the notes after them.", "structure": {"cell": {"a": 6.863, "b": 6.957, "c": 7.056}, "sites": [["Na", "2a", 0, 0, 0], ["Pa", "4l", 0, 0.5, 0.2476], ["W", "2d", 0, 0, 0.5], ["O", "4g", 0.3184, 0, 0], ["O", "4h", 0.2937, 0, 0.5], ["O", "8n", 0, 0.1939, 0.3015]], "relaxed_in": "r²SCAN", "starting_structure": "a calculated one from the Alexandria database"}, "values": {"magnetic_order": "ferromagnetic", "kind_of_order_is_decided_in_this_method": false, "net_moment_μB_per_formula_unit": 1.0, "magnetisation_T": 0.069, "site_moments_μB": {"Pa": 0.1, "W": 0.35}, "with_spin_orbit": {"sizes_of_spin_moments_μB": {"W": 0.32}, "net_spin_moment_μB_per_formula_unit": 0.89}, "without_it_on_the_same_k_points": {"sizes_of_spin_moments_μB": {"W": 0.35}, "net_spin_moment_μB_per_formula_unit": 1.0}, "list_of_orders": [{"order": "parallel spins", "energy_meV_per_magnetic_atom": 0}, {"order": "spins opposed in none of the W–W pairs at 4.89 Å, none at 6.86 Å and all at 7.06 Å", "energy_meV_per_magnetic_atom": 0.2}, {"order": "spins opposed in all of the W–W pairs at 4.89 Å, none at 6.86 Å and all at 7.06 Å", "energy_meV_per_magnetic_atom": 3.9}, {"order": "spins opposed in all of the W–W pairs at 4.89 Å, none at 6.86 Å and none at 7.06 Å", "energy_meV_per_magnetic_atom": 3.9}]}, "ground_state": {"method": "r²SCAN", "program": "dft", "energy_above_hull_meV_per_atom": 161}, "notes_on_the_results": {"notes": ["By their coarse meshes of k-points, the list's energies can be several meV off.", "The magnetic order is undecided, since the lowest states are too close to rank with confidence. One of them has opposed spins and no net moment, and the values are for another.", "This is the lowest state found from eight collinear starts. The list's distances and energies, per W, are from rougher runs with fewer k-points, on the structure relaxed from parallel spins. With the full k-points, and relaxed only where that promised a gain, the best other state lies 0.2 meV per W higher. In the rougher runs, an opposed order at +3.9 meV per W has a gap in r²SCAN that is 0.06 eV wider than parallel spins'. The list leaves out further states, from +4.9 up.", "Without a U, the gap in r²SCAN of a compound with moments on an open d shell can be several times too narrow."]}}